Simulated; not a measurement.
{"formula": "KHf2N3", "space_group": "Cmcm", "property": "orbital make-up of the electronic states", "method": {"name": "r²SCAN, with Löwdin's projections of the states", "program": "our DFT code", "known_error": "In our tests on 61 crystals, our DFT code and VASP agreed within 0.05 eV on a centre and 1 point on a share nine times in ten, but another choice of orbitals often changes a share by 10 to 60% of itself, and typically moves a centre by 0.1 eV, or by 0.3 for an early metal's d and 0.7 for a metal's p."}, "notes": ["Our DFT code projects the states on free atoms' orbitals, made orthogonal by Löwdin's method, and our own script averages over energy, so counts and shares are approximate.", "A shell's centre is the mean energy of the middle 80% of its filled states, over all its element's atoms, and its marks are the means around their 10% and 90% points. Its count includes its share of the bonds, so a formally empty shell has one too.", "What a shell has below the lowest energy that is counted, as in the 2s bands of N, O and F, is left out, so its count can be short.", "Energies are from the valence-band top, and states are counted down to −12 eV, or −17 for K 3p. A shell may have gaps between its marks, so its centre is a mean and needn't be a level. Weight in a distant band can pull a mark far out, and the centre too.", "The shares of the highest filled and the lowest empty state are means over any states that are degenerate with them. Those within 0.3 eV can differ, since a flatter band nearby can outweigh that state.", "The rest of the states lies in shells that aren't named, such as most elements' outer s, or in no orbital, as between the atoms. Most metals' empty p shells aren't projected on, so their neighbours' counts and shares take in part of that weight.", "These states are calculated without spin–orbit coupling, which would split Hf 5d.", "The remaining notes are on the crystal's structure and ground state.", "The gap in r²SCAN is typically 20 to 30% too narrow, by our tests."], "values": {"filled_shells": {"K 3p": {"electrons_per_atom": 6.0, "centre_eV": -13.36, "lower_mark_eV": -14.2, "upper_mark_eV": -12.3}, "Hf 5d": {"electrons_per_atom": 2.1, "centre_eV": -2.53, "lower_mark_eV": -4.7, "upper_mark_eV": -1.0}, "N 2p": {"electrons_per_atom": 4.2, "centre_eV": -1.98, "lower_mark_eV": -3.7, "upper_mark_eV": -0.4}}, "shares_within_0.3_eV_of_the_valence_band_top_percent": {"N 2p": 88, "Hf 5d": 6, "the rest": 6}, "shares_within_0.3_eV_of_the_conduction_band_bottom_percent": {"Hf 5d": 91, "N 2p": 8, "the rest": 1}, "shares_of_the_highest_filled_state_percent": {"N 2p": 92, "Hf 5d": 2, "the rest": 6}, "shares_of_the_lowest_empty_state_percent": {"Hf 5d": 96, "N 2p": 3, "the rest": 1}}, "structure": {"cell": {"a": 11.034, "b": 7.636, "c": 4.452}, "sites": [["K", "4c", 0, 0.1184, 0.25], ["Hf", "8g", 0.1725, 0.647, 0.25], ["N", "4c", 0, 0.7176, 0.25], ["N", "8g", 0.2086, 0.3677, 0.25]], "relaxed_in": "r²SCAN", "starting_structure": "a calculated one, made by putting other elements into a structure from the Materials Project or the Crystallography Open Database and relaxing it with the learned potential PET-OMat"}, "ground_state": {"method": "r²SCAN", "program": "our DFT code", "energy_above_hull_meV_per_atom": 149, "magnetic_order": "none"}, "notes_on_the_results": {"notes": ["The highest energy at which K 3p holds most of the states is −12.70 eV, and the next band begins 0.25 eV above that.", "The remaining notes are on the crystal's structure and ground state.", "The crystal lies 149 meV per atom above another structure of this formula, one from our own calculations in space group P-3m1."]}, "run_times": {"this_property": ["Our DFT code, r²SCAN single point with density of states (12 atoms, 96 k-points, 1,053-point k-mesh for the density of states): 18 s on 16 vCPUs (Intel Xeon)."]}}